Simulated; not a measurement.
{"formula": "SrHfO3", "space_group": "Cmcm", "property": "refractive index and optical absorption", "method": {"name": "r²SCAN by independent particles, moved to HSE06's gap, without excitons, local fields, phonons or spin–orbit coupling", "program": "dft", "known_error": "In our tests on 54 crystals with direct gaps over 1.2 eV, it missed the refractive index measured below the gap by 3% on average, while Abbe numbers were about a quarter too high, and absorption near the edge was often only half the measured."}, "notes": ["The remaining notes are on the crystal's structure and ground state.", "The gap in r²SCAN is typically 20 to 30% too narrow, by our tests."], "values": {"refractive_index_at_long_wavelengths": 1.96, "electronic_permittivity": 3.83, "refractive_index_at_589_nm": 1.99, "refractive_index_at_589_nm_by_polarisation": {"along a": 1.98, "along b": 2.0, "along c": 1.99}, "birefringence_at_long_wavelengths": 0.012, "birefringence_at_589_nm": 0.013, "abbe_number": 44, "onset_of_direct_absorption_at_1_per_μm_eV": 5.84, "onset_above_band_gap_eV": 0.23, "onset_of_direct_absorption_at_10_per_μm_eV": 6.27, "direct_absorption_at_589_nm_per_μm": 0, "efficiency_of_an_ideal_solar_cell_0.5_μm_thick_by_direct_absorption_percent": 0.0}, "structure": {"cell": {"a": 8.131, "b": 8.225, "c": 8.182}, "sites": [["Sr", "4c", 0, 0.0065, 0.25], ["Sr", "4c", 0, 0.5101, 0.25], ["Hf", "8d", 0.25, 0.25, 0], ["O", "8e", 0.2143, 0, 0], ["O", "8f", 0, 0.2833, 0.0434], ["O", "8g", 0.2053, 0.746, 0.25]], "relaxed_in": "r²SCAN", "starting_structure": "a calculated one from the Materials Project"}, "ground_state": {"method": "r²SCAN", "program": "dft", "energy_above_hull_meV_per_atom": 0, "magnetic_order": "none"}, "notes_on_the_results": {"notes": ["Every transition is moved up by 1.02 eV, which makes the least direct gap 5.62 eV, as in HSE06. That is also its band gap, to within 0.02 eV.", "The transition across r²SCAN's least direct gap, at Γ, is forbidden or nearly so: its Kane energy 2|p|²/m is under 0.01 eV. The first transition at that point whose mean Kane energy is 1 eV or more lies 0.28 eV higher.", "Some polarisation reaches 1 per μm at 5.79 eV, and at 5.91 eV all of them do, a spread of 0.12 eV. By axis, it is first reached at 5.91 eV along a, 5.79 eV along b and 5.79 eV along c.", "Up to 13 eV, the mean ε₂, smoothed, has peaks of 6.7 at 8.6 eV and 4.5 at 10.1 eV.", "The onsets share the error of HSE06's gap. In our tests on crystals other than halides to which it gave 4 to 6 eV, HSE06 missed 14 measured band gaps by 0.4 eV on average, nearly always too narrow, and 28 edges of absorption by as much, either way."]}, "run_times": {"this_property": ["HSE06 single point with band energies (20 atoms, 32 k-points, bands at 1 k-point): 54 s on 16 vCPUs (AMD EPYC).", "r²SCAN single point with independent-particle optics, 2 runs (20 atoms, 72 k-points): 19 s (1 k-point for the optics, 78 empty bands) and 7.6 min (100 empty bands) on 4 vCPUs (AMD EPYC).", "Together these used 46 vCPU-minutes."]}}